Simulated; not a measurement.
{"formula": "SrBi2O4", "space_group": "C2/m", "property": "lattice thermal conductivity", "of": {"temperature_K": 300}, "method": {"name": "the phonons' Boltzmann equation with three-phonon, four-phonon and isotope scattering, and wave-like tunnelling between branches, on forces from r²SCAN+rVV10", "program": "The DFT code, phono3py 4.13 and FourPhonon 1.3, with our own scripts for the force constants", "known_error": "In our test of r²SCAN+rVV10 near 300 K on 14 crystals of layers or chains, and none of molecules, it was typically a factor of 1.4 from the measured value, and mostly too high."}, "notes": ["The crystal is taken as perfectly ordered, and any mixing of its elements on one kind of site, as in a solid solution, would usually lower the conductivity, and greatly if their masses differ widely.", "The conductivity is a mean over directions, for the perfect lattice as it is at 0 K, whether or not that survives to this temperature.", "The force constants were fitted to the forces in 100 randomly displaced supercells, with Born charges found by perturbation theory with r²SCAN.", "Across weak bonds the value is the least sure: in three layered crystals, other random supercells moved it by 11 to 24%, and the ratio of the best direction to the worst by up to 37%.", "The strongest bonds set the cubic forces' share, which says little of a loosely held atom.", "The carriers' medians are weighted by the heat that each mode carries, and that of the free path needn't be the product of the other two. These medians follow whichever modes still carry the heat, so more scattering can raise them.", "The carriers' speed along a direction is only its part that way, and the figures that name no direction are of the mean.", "Branches are counted from the lowest at each wavevector.", "The phonons' mesh has 594 wavevectors, and a listed mode's share of the heat is that of all its equivalent wavevectors together. The modes nearest Γ also stand for the longer waves that the mesh misses, so their shares, and those of the lowest frequencies, depend on the mesh.", "Tunnelling between branches is in the conductivity, and is left out of the shares of the heat and of the medians. Tunnelling isn't calculated again for any figure in grains, with one isotope or without four-phonon scattering.", "The grains' walls are taken to scatter every phonon.", "Wavevectors q are in the reciprocal axes of the conventional cell.", "The vibrations are calculated without spin–orbit coupling, which can shift them with such heavy atoms.", "The remaining notes are on the crystal's structure and ground state.", "Without spin–orbit coupling, a wide gap in r²SCAN+rVV10 of an oxide of Bi is typically within about 10% of the measured edge of absorption.", "With spin–orbit coupling a gap in r²SCAN+rVV10 is usually too narrow, so it needn't be nearer the real one than the gap without."], "caution": "Some of these results are doubtful; see the notes after them.", "structure": {"cell": {"a": 19.22, "b": 4.328, "c": 5.991, "beta": 93.55}, "sites": [["Sr", "4i", 0.2349, 0, 0.2605], ["Bi", "4i", 0.101, 0, 0.812], ["Bi", "4i", 0.4248, 0, 0.7258], ["O", "4i", 0.0914, 0, 0.1713], ["O", "4i", 0.2056, 0, 0.8501], ["O", "4i", 0.3268, 0, 0.5764], ["O", "4i", 0.4057, 0, 0.074]], "relaxed_in": "r²SCAN+rVV10", "starting_structure": "a calculated one from the Materials Project"}, "values": {"conductivity_W_per_m_K": 2.5, "conductivity_by_axis_W_per_m_K": {"a": 0.92, "b": 5.0, "c": 1.6}, "isotopically_pure_conductivity_W_per_m_K": 2.5, "conductivity_in_100_nm_grains_W_per_m_K": 2.0, "lattice_thermal_diffusivity_mm2_per_s": 1.3, "isochoric_heat_capacity_MJ_per_m3_K": 1.97, "heat_carriers": {"median_free_path_nm": 13, "median_speed_km_per_s": 1.8, "median_lifetime_ps": 8.1, "percent_of_heat_capacity_that_carries_half_the_heat": 2.2}, "heat_carriers_along_the_best_direction": {"median_speed_km_per_s": 1.8, "median_lifetime_ps": 4.9, "percent_of_heat_capacity_that_carries_half_the_heat": 2.6}, "heat_carriers_along_the_worst_direction": {"median_speed_km_per_s": 1.1, "median_lifetime_ps": 26, "percent_of_heat_capacity_that_carries_half_the_heat": 0.19}, "frequency_below_which_heat_is_carried_cm-1": {"50%": 40, "90%": 386}, "percent_of_heat_by_frequency_cm-1": {"0 to 50": 57, "50 to 100": 18, "100 to 150": 5, "150 to 200": 2, "200 to 250": 0, "250 to 300": 1, "300 to 350": 3, "350 to 400": 4, "400 to 450": 3, "450 to 500": 2, "over 500": 4}, "percent_of_heat_by_branch": {"1": 18, "2": 25, "3": 17, "4": 4, "5": 3, "6": 2, "7 to 42": 30}, "modes_that_carry_the_most_heat": [{"branch": 2, "at": "q = (0, 1/11, 0)", "equivalent_wavevectors": 2, "frequency_cm-1": 15, "speed_km_per_s": 2.2, "lifetime_ps": 97, "percent_of_heat": 2.6}, {"branch": 2, "at": "q = (0, 0, 1/9)", "equivalent_wavevectors": 2, "frequency_cm-1": 12, "speed_km_per_s": 1.9, "lifetime_ps": 140, "percent_of_heat": 2.4}, {"branch": 3, "at": "q = (0, 0, 1/9)", "equivalent_wavevectors": 2, "frequency_cm-1": 15, "speed_km_per_s": 2.5, "lifetime_ps": 53, "percent_of_heat": 1.6}, {"branch": 3, "at": "q = (1/3, 0, 0)", "equivalent_wavevectors": 2, "frequency_cm-1": 15, "speed_km_per_s": 2.5, "lifetime_ps": 54, "percent_of_heat": 1.4}, {"branch": 2, "at": "q = (0, 1/11, 1/9)", "equivalent_wavevectors": 4, "frequency_cm-1": 18, "speed_km_per_s": 2.1, "lifetime_ps": 37, "percent_of_heat": 1.4}, {"branch": 2, "at": "q = (1/3, 1/11, 0)", "equivalent_wavevectors": 4, "frequency_cm-1": 18, "speed_km_per_s": 2.0, "lifetime_ps": 39, "percent_of_heat": 1.4}, {"branch": 1, "at": "q = (0, 1/11, 0)", "equivalent_wavevectors": 2, "frequency_cm-1": 10, "speed_km_per_s": 2.0, "lifetime_ps": 60, "percent_of_heat": 1.3}, {"branch": 3, "at": "q = (1/3, 1/11, 0)", "equivalent_wavevectors": 4, "frequency_cm-1": 29, "speed_km_per_s": 3.4, "lifetime_ps": 12, "percent_of_heat": 1.3}], "heat_capacity_weighted_anharmonic_linewidth_percent_of_frequency": 4.2, "cubic_forces_at_classical_thermal_displacements_percent_of_harmonic": 16, "four_phonon_percent_of_heat_carrying_phonons_scattering": 9, "tunnelling_percent_of_conductivity": 13}, "ground_state": {"method": "r²SCAN+rVV10", "program": "dft", "energy_above_hull_meV_per_atom": 0, "magnetic_order": "none"}, "notes_on_the_results": {"notes": ["The conductivity would be 10% higher without four-phonon scattering, and 3% lower in the relaxation-time approximation.", "Our own correction for the longest sound waves, which phono3py's mesh samples poorly, gives 9% of the conductivity.", "At 300 K its phonons are strongly damped. Heat then also shifts their frequencies, which is left out, and can change the value by a third or more.", "A separate calculation of its harmonic spectrum, by frozen waves, found no imaginary mode at its own wavevectors."]}, "run_times": {"this_property": ["Drawing of randomly displaced supercells: 2 s on 4 vCPUs (AMD EPYC).", "r²SCAN+rVV10 single point, 104 runs: from 12 s (42 atoms, 2×2×2 k-mesh) to 70 s (70 atoms, 4 k-points) on 16 vCPUs, summing to 52 min.", "r²SCAN DFPT permittivity and Born charges with their ground state (14 atoms, 36 k-points, 240-point k-mesh for the field's response in a reduced basis): 1.7 min on 16 vCPUs (AMD EPYC).", "phono3py and FourPhonon, phonon Boltzmann transport with three-phonon scattering and randomly sampled four-phonon processes, after a fit of force constants to given forces (14 atoms, 594 three-phonon q-points): 11 min on 16 vCPUs (Intel Xeon).", "Together these used 17 vCPU-hours."]}}